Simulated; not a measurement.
{"formula": "La2NiRh3Sn4", "space_group": "P-4m2", "property": "electric field gradients and quadrupole couplings", "method": {"name": "r²SCAN", "program": "our DFT code", "known_error": "In our tests on 74 crystals, 83 quadrupole couplings of various elements lay typically 10% from the measured ones, and within 25% four times in five, though small ones can be far off."}, "notes": ["The gradients are for atoms at rest. Vzz is the tensor's principal value of largest size. A coupling is the size of eQVzz/h, for the isotope's tabulated quadrupole moment Q (Stone, IAEA, INDC(NDS)-0833, 2021). A site's number counts its element's sites in the structure's order.", "Spin–orbit coupling is left out, which can move the gradients at and beside Sn. In our tests it moved some heavy elements' by next to nothing, and Bi's in Bi₂Se₃ by over half.", "The gradient at Ni is less sure than the known error says. In our repeats of gradients over 0.3 × 10²¹ V/m² that passed our other checks, our DFT code's and VASP's sizes differed by over a quarter at 17 of 48 sites of Ni and 12 of 44 of Ir, against 4% of all others."], "caution": "Some of these results are doubtful; see the notes after them.", "structure": {"cell": {"a": 4.576, "c": 10.339}, "sites": [["La", "2g", 0, 0.5, 0.2426], ["Ni", "1a", 0, 0, 0], ["Rh", "1b", 0.5, 0.5, 0], ["Rh", "2g", 0, 0.5, 0.6301], ["Sn", "1c", 0.5, 0.5, 0.5], ["Sn", "1d", 0, 0, 0.5], ["Sn", "2g", 0, 0.5, 0.8805]], "relaxed_in": "r²SCAN", "starting_structure": "a calculated one from the Alexandria database"}, "values": {"sites": {"La": {"Vzz_1e21_V_per_m2": 4.37, "asymmetry": 0.31, "Vzz_axis": "along c (towards a neighbouring Sn)", "isotope": "139La", "quadrupole_coupling_size_MHz": 21.8, "highest_NQR_line_MHz": 4.62}, "Ni": {"Vzz_1e21_V_per_m2": 1.14, "asymmetry": 0.0, "isotope": "61Ni", "quadrupole_coupling_size_MHz": 4.46, "highest_NQR_line_MHz": 2.23}, "Rh1": {"Vzz_1e21_V_per_m2": 2.94, "asymmetry": 0.0}, "Rh2": {"Vzz_1e21_V_per_m2": -1.03, "asymmetry": 0.5}, "Sn1": {"Vzz_1e21_V_per_m2": -8.54, "asymmetry": 0.0}, "Sn2": {"Vzz_1e21_V_per_m2": -8.2, "asymmetry": 0.0}, "Sn3": {"Vzz_1e21_V_per_m2": 3.95, "asymmetry": 0.59}}}, "ground_state": {"method": "r²SCAN", "program": "our DFT code", "energy_above_hull_meV_per_atom": 35, "magnetic_order": "none"}, "notes_on_the_results": {"notes": ["At Ni, Rh1, Rh2, Sn1, Sn2 and Sn3, a coarser mesh of k-points may change the gradient by up to a quarter, or by 0.04 × 10²¹ V/m² where it is small."]}, "run_times": {"this_property": ["Our DFT code, r²SCAN single point with electric field gradients (10 atoms, 1,800 k-points): 34 s on 16 vCPUs (AMD EPYC).", "Our DFT code, r²SCAN single point with electric field gradients (10 atoms, 864 k-points): 59 s on 4 vCPUs (AMD EPYC).", "Together these used 13 vCPU-minutes."]}}